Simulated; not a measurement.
{"formula": "CuAlP2Se6", "space_group": "R3", "property": "Pockels effect", "method": {"name": "r²SCAN perturbation theory for χ⁽²⁾, the Raman tensors and the Born charges, and r²SCAN+rVV10 finite displacements for the vibrations at Γ, in a clamped cell at 0 K and at low optical frequency", "program": "The DFT code, with our own scripts for combining those by Veithen, Gonze and Ghosez's formula", "known_error": "In our tests on ten bulk crystals with gaps over 1.5 eV in r²SCAN, a main entry was typically 16% from the measured one and 0.6 to 1.3 times it, but three or four times off against films of AlN and GaN, and other entries were rougher."}, "notes": ["r is in Voigt's notation, with x along a and z along c. Symmetry gives the entries that aren't listed, and all change sign in the inverted crystal.", "Each largest value is over all polarisations of the light and directions of the field. The field's sense, which isn't given, is the one that makes r positive, and its parts' signs follow that.", "A field E changes the refractive index n by −n³rE/2.", "Copper's filled 3d levels lie too high in r²SCAN, which often makes the gap far too narrow, so the electrons' response may be several times too large.", "The remaining notes are on the crystal's structure and ground state.", "r²SCAN+rVV10 puts Cu's and Ag's filled d levels too high, so such a compound's gap is typically 0.6 to 1.1 eV too narrow, and can close."], "caution": "The crystal's structure or ground state is in some doubt; see the notes after the results.", "values": {"largest_r_pm_per_V": 1.83, "largest_n3r_pm_per_V": 46.3, "largest_n3r_over_the_permittivity_along_the_field_pm_per_V": 4.3, "of_the_largest_r": {"light_polarised": "along c", "field": "along c", "electrons_part_pm_per_V": 0.95, "ions_part_pm_per_V": 0.88, "clamped_permittivity_along_the_field": 5.56, "vibrations_that_give_most": [{"frequency_cm-1": 47, "part_pm_per_V": 0.59, "kinetic_energy": "83% on Cu and 14% on Se"}, {"frequency_cm-1": 81, "part_pm_per_V": 0.23, "kinetic_energy": "97% on Se"}, {"frequency_cm-1": 158, "part_pm_per_V": -0.16, "kinetic_energy": "98% on Se"}]}, "of_the_largest_n3r": {"light_polarised": "at θ = 84° from z and φ = 28° from x", "field": "at θ = 78° from z and φ = 25° from x", "refractive_index": 3.052, "r_pm_per_V": 1.63, "electrons_part_pm_per_V": 1.61, "ions_part_pm_per_V": 0.02, "vibrations_that_give_most": [{"frequency_cm-1": 93, "part_pm_per_V": 0.42, "kinetic_energy": "89% on Se"}, {"frequency_cm-1": 250, "part_pm_per_V": -0.33, "kinetic_energy": "79% on Al and 19% on Se"}]}, "of_the_largest_n3r_over_the_permittivity": {"light_polarised": "at θ = 87° from z and φ = 27° from x", "field": "at θ = 37° from z and φ = 27° from x", "refractive_index": 3.061, "r_pm_per_V": 1.22, "electrons_part_pm_per_V": 1.08, "ions_part_pm_per_V": 0.14, "clamped_permittivity_along_the_field": 8.14, "vibrations_that_give_most": [{"frequency_cm-1": 93, "part_pm_per_V": 0.25, "kinetic_energy": "89% on Se"}, {"frequency_cm-1": 250, "part_pm_per_V": -0.2, "kinetic_energy": "79% on Al and 19% on Se"}]}, "r_pm_per_V": {"r33": 1.83, "r22": 1.5, "r51": -0.44, "r13": -0.37, "r11": -0.23, "r41": -0.02}, "electrons_parts_pm_per_V": {"r33": 0.95, "r22": 1.58, "r51": -0.3, "r13": -0.16, "r11": -0.05, "r41": 0.0}, "ions_parts_pm_per_V": {"r33": 0.88, "r22": -0.08, "r51": -0.14, "r13": -0.2, "r11": -0.19, "r41": -0.02}, "refractive_indices_for_light_polarised": {"across c": 3.066, "along c": 2.237}}, "structure": {"cell": {"a": 6.299, "c": 20.07}, "sites": [["Cu", "3a", 0, 0, 0], ["Al", "3a", 0, 0, 0.4033], ["P", "3a", 0, 0, 0.6747], ["P", "3a", 0, 0, 0.7848], ["Se", "9b", 0.0105, 0.3477, 0.1454], ["Se", "9b", 0.0252, 0.6497, 0.9774]], "relaxed_in": "r²SCAN+rVV10", "starting_structure": "a calculated one from the Materials Project"}, "ground_state": {"method": "r²SCAN+rVV10", "program": "dft", "energy_above_hull_meV_per_atom": 0, "magnetic_order": "none"}, "notes_on_the_results": {"notes": ["The electrons' response keeps r²SCAN's own gap, which is about 1.7 eV on its k-mesh, though a mesh can miss the band edges. The cell is clamped, as above its acoustic resonances, so the part that a piezoelectric strain adds is left out.", "The remaining notes are on the crystal's structure and ground state.", "The crystal's relaxation moved far from the starting structure."]}, "run_times": {"this_property": ["r²SCAN DFPT Raman tensors and χ⁽²⁾ with their ground state (10 atoms, 4×4×4 k-mesh, 8×8×8 k-mesh for the density and further k-points of its own for the field's response): 15 min on 16 vCPUs (AMD EPYC).", "r²SCAN+rVV10 finite-difference Γ-point phonons with their ground state (10 atoms, 81 k-points): 89 s on 16 vCPUs (AMD EPYC).", "r²SCAN DFPT permittivity and Born charges with their ground state (10 atoms, 81 k-points, further k-points of its own for the field's response): 3.8 min on 4 vCPUs (Intel Xeon Platinum 8488C).", "Together these used 4.8 vCPU-hours."]}}